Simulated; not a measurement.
{"formula": "CuMgInTe3", "space_group": "Cm", "property": "surface energy and band edges", "of": {"face": "(1 1 0)", "terminations": ["Cu, with Te at 0.66 Å and Mg at 1.43 Å beneath it as cut", "Te, with In at 0.77 Å beneath it as cut"]}, "method": {"name": "r²SCAN+rVV10 on a slab", "program": "dft"}, "notes": ["The cut breaks 4.5 Cu–Te (2.57 to 2.60 Å), 2.3 In–Te (2.84 Å) and 2.3 Mg–Te (2.78 Å) bonds per nm², for the two new faces together.", "The slab's two sides differ, so its energy and stress are their means, and any pair of numbers is in the order of the terminations.", "The slab is bare and stoichiometric. A learned potential (PET-OMat) chose its cut.", "The values leave out spin–orbit coupling.", "The remaining notes are on the crystal's structure and ground state.", "r²SCAN+rVV10 puts Cu's and Ag's filled d levels too high, so such a compound's gap is typically 0.6 to 1.1 eV too narrow, and can close.", "With spin–orbit coupling a gap in r²SCAN+rVV10 is usually too narrow, so it needn't be nearer the real one than the gap without."], "caution": "Some of these results are doubtful; see the notes after them.", "structure": {"cell": {"a": 14.748, "b": 4.443, "c": 6.277, "beta": 115.18}, "sites": [["Cu", "2a", 0, 0, 0], ["Mg", "2a", 0.3384, 0, 0.3245], ["In", "2a", 0.6631, 0, 0.6373], ["Te", "2a", 0.1572, 0, 0.9131], ["Te", "2a", 0.4985, 0, 0.2042], ["Te", "2a", 0.8448, 0, 0.5957]], "relaxed_in": "r²SCAN+rVV10", "starting_structure": "a calculated one, made by putting other elements into a structure from the Materials Project or the Crystallography Open Database and relaxing it with the learned potential PET-OMat", "slab": {"atoms": 36, "thickness_A": 25.3, "surface_cell": {"a": 6.28, "b": 7.7, "gamma": 114.0}}}, "values": {"mean_surface_energy_J_per_m2": null, "ionisation_energy_eV": null, "electron_affinity_eV": null}, "ground_state": {"method": "r²SCAN+rVV10", "program": "dft", "energy_above_hull_meV_per_atom": 27, "magnetic_order": "none"}, "notes_on_the_results": {"notes": ["As cut, the slab seems to have an electric field inside, from a polar cut or from charge that passes between its sides, and it wasn't relaxed. Another termination of this face needn't have one. Such a field tilts a slab's levels, and makes its energy depend on its thickness. So its figures are unreliable, and none is given as a value."], "on_the_method": {"known_error": "None applies, since it gives no value."}}, "run_times": {"this_property": ["The learned potential PET-OMat, first guess at the structure, which DFT may not use (6 atoms): 10 s on 4 vCPUs (AMD EPYC).", "The learned potential PET-OMat, screening and relaxations of candidate slabs, 5 runs (at most 128 atoms): from 32 s (1 face) to 5.6 min (15 faces) on 16 vCPUs (AMD EPYC), summing to 9.0 min.", "r²SCAN+rVV10 relaxation in a fixed cell (30 atoms, 8 k-points, cell with vacuum, 5 steps): 4.3 min on 4 vCPUs (Intel Xeon).", "r²SCAN+rVV10 relaxation in a fixed cell (48 atoms, 8 k-points, cell with vacuum, 6 steps): 2.0 min on 16 vCPUs (AMD EPYC).", "r²SCAN+rVV10 single point, 6 runs: from 25 s (6 atoms, 168 k-points) to 3.6 min (6 atoms, 1,170 k-points) on 4 vCPUs, summing to 6.8 min.", "r²SCAN+rVV10 single point, 24 runs: from 13 s (12 atoms, 96 k-points) to 7.0 min (72 atoms, 40 k-points, cell with vacuum) on 16 vCPUs (AMD EPYC), summing to 41 min.", "r²SCAN+rVV10 single point with band energies (48 atoms, 15 k-points, bands at 17 k-points, cell with vacuum): 2.6 min on 16 vCPUs (AMD EPYC).", "r²SCAN+rVV10 single point with band energies, 2 runs (6 atoms, bands at 1 k-point): 10 s (72 k-points) and 13 s (135 k-points) on 4 vCPUs (AMD EPYC).", "HSE06 single point with band energies (6 atoms, 72 k-points, bands at 3 k-points): 27 s on 16 vCPUs (Intel Xeon).", "HSE06 single point (30 atoms, 6 k-points, cell with vacuum): 23 min on 16 vCPUs (AMD EPYC).", "Together these used 22 vCPU-hours.", "These runs were for 8 cuts of its faces together."]}}